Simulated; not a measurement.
{"formula": "Sc4Rh2PdSn", "space_group": "R-3m", "property": "relaxed structure and formation energy", "method": {"name": "r²SCAN", "program": "dft", "known_error": "On alloys and other crystals with few anions or none in our tests, it missed measured formation enthalpies by 0.05 eV per atom and volumes by 1.5% on average. Its competing phases and elements may have used any of our builds. Put on one zero, their energies agreed within 0.13 meV per atom in nine of ten, but about one magnetic run in fifty ended in another state."}, "notes": ["A learned potential took the relaxation's first steps, and DFT finished it. No distortion of lower symmetry was looked for, except any that an order of spins or orbitals brings, so the crystal may be unstable against one.", "The values with spin–orbit coupling rest on a further run, with no atom moved. All the others leave it out.", "The hull is built from a list of measured and predicted phases of these elements, in the same method. Most of those were relaxed by a learned potential and then loosely by DFT, which in a few left the potential's cell as it was.", "In our tests the cohesive energies of 22 transition metals missed by 0.4 eV per atom on average, and a compound carries its elements' errors in proportion.", "The states at the Fermi level are averaged over about 0.1 eV.", "A label such as Sc1 counts that element's sites, in the structure's order.", "Our list of phases has no other structure of this formula, so none was compared.", "r²SCAN puts grey tin, the reference for Sn, about 0.1 eV per atom too far below white tin, the metal (against the real difference in Mehl et al., arXiv:2010.07168). So a metal's formation energy can be about 0.1 eV too high for each Sn atom, as our fit to measured intermetallics also finds, with a wide scatter. That changes its energy above the hull only where elemental Sn is a competing phase."], "values": {"formation_energy_eV_per_atom": -0.856, "energy_above_hull_meV_per_atom": 102, "cohesive_energy_eV_per_atom": 5.15, "band_gap_eV": 0.0, "states_at_fermi_level_per_eV_per_atom": 0.49, "unenhanced_sommerfeld_coefficient_mJ_per_K2_per_mol_of_atoms": 1.16, "density_g_per_cm3": 6.91, "volume_Å3_per_atom": 18.36, "magnetic_order": "none", "formation_energy_with_spin_orbit_eV_per_atom": -0.854, "band_gap_with_spin_orbit_eV": 0.0, "states_at_fermi_level_with_spin_orbit_per_eV_per_atom": 0.49, "dimensions_of_bonding": 3, "is_polar": false, "nearest_neighbours_Å": {"Sc–Pd": 2.74, "Sc–Rh": 2.79, "Sc–Sn": 2.93}, "neighbours": {"Sc1": "1 Pd at 2.74 Å, 4 Rh (3 at 2.82 and 1 at 3.04 Å), 3 Sn at 2.93 Å and 6 Sc (3 at 3.30 and 3 at 3.51 Å)", "Sc2": "4 Rh (1 at 2.79 and 3 at 2.92 Å), 3 Pd at 2.84 Å, 1 Sn at 3.01 Å and 6 Sc (3 at 3.20 and 3 at 3.30 Å)", "Rh": "8 Sc at 2.79 to 3.04 Å, 3 Sn at 3.32 Å and 3 Pd at 3.33 Å", "Pd": "8 Sc (2 at 2.74 and 6 at 2.84 Å) [cube]", "Sn": "8 Sc (6 at 2.93 and 2 at 3.01 Å) and 6 Rh at 3.32 Å"}, "lowest_mixture_of_other_formulas": [{"formula": "ScRh", "space_group": "Pm-3m", "share_of_atoms": 0.49, "formation_energy_eV_per_atom": -1.075, "structure_is_from": "the Materials Project"}, {"formula": "Sc2Pd2Sn", "space_group": "P4/mbm", "share_of_atoms": 0.25, "formation_energy_eV_per_atom": -0.9, "structure_is_by_analogy": true}, {"formula": "Sc5Sn3", "space_group": "P6_3/mcm", "share_of_atoms": 0.2, "formation_energy_eV_per_atom": -0.753, "structure_is_from": "the Materials Project"}, {"formula": "Sc6RhPd5", "space_group": "Cmmm", "share_of_atoms": 0.06, "formation_energy_eV_per_atom": -0.93, "structure_is_from": "Alexandria"}], "energy_above_that_mixture_meV_per_atom": 102}, "structure": {"cell": {"a": 4.688, "c": 23.153}, "sites": [["Sc", "6c", 0, 0, 0.1183], ["Sc", "6c", 0, 0, 0.3702], ["Rh", "6c", 0, 0, 0.2497], ["Pd", "3a", 0, 0, 0], ["Sn", "3b", 0, 0, 0.5]], "relaxed_in": "r²SCAN", "before_relaxation": {"source": "a calculated one from the Alexandria database", "space_group": "R-3m", "cell": {"a": 4.705, "c": 23.295}, "sites": [["Sc", "6c", 0, 0, 0.1185], ["Sc", "6c", 0, 0, 0.3704], ["Rh", "6c", 0, 0, 0.2498], ["Pd", "3a", 0, 0, 0], ["Sn", "3b", 0, 0, 0.5]]}}, "notes_on_the_results": {"notes": ["The formation energy is relative to hcp Sc (ferromagnetic in r²SCAN, unlike the real metal; the moments lower that metal by about 40 meV per Sc atom), fcc Rh, fcc Pd (ferromagnetic in r²SCAN, unlike the real metal; the moments lower that metal by about 10 meV per Pd atom) and grey Sn.", "No lower state came from starting with parallel or opposed spins."]}, "run_times": {"relaxation_and_ground_state": ["The learned potential PET-MAD, first guess at the structure, which DFT may not use (8 atoms): 10 s on 4 vCPUs (AMD EPYC).", "r²SCAN single point, 9 runs: from 6 s (8 atoms, 256 k-points, light settings) to 45 s (16 atoms, 128 k-points, spin-polarised, light settings) on 4 vCPUs, summing to 3.7 min.", "r²SCAN single point, 2 runs (16 atoms, 128 k-points, spin-polarised, light settings): 27 to 37 s each on 16 vCPUs (Intel Xeon).", "r²SCAN relaxation (8 atoms, 256 k-points, 5 steps): 19 s on 4 vCPUs (Intel Xeon).", "r²SCAN single point with band energies (8 atoms, 338 k-points, bands at 154 k-points): 8 s on 16 vCPUs (Intel Xeon).", "r²SCAN single point with density of states (8 atoms, 108 k-points, 864-point k-mesh for the density of states): 18 s on 4 vCPUs (Intel Xeon).", "r²SCAN+SOC single point with density of states (8 atoms, 108 k-points, 864-point k-mesh for the density of states): 22 s on 16 vCPUs (Intel Xeon).", "Together these used 43 vCPU-minutes."]}}